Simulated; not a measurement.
{"formula": "SrP3", "space_group": "C2/m", "property": "elastic stiffness", "method": {"name": "r²SCAN, from the stresses under strains of about 1% with the atoms relaxed, at 0 K", "program": "dft", "known_error": "In our tests of r²SCAN on semiconductors and insulators without moments, the bulk modulus was typically 6% from the measured one (167 crystals), and the shear modulus 4%, mostly too high (57)."}, "notes": ["The constants are the independent ones, in Voigt's notation, with x along a and y in the plane of a and b.", "The first three moduli are a polycrystal's, as Hill's means of Reuss's and Voigt's bounds, and they give the sound speeds and the Debye temperature. The hydrostatic bulk modulus is a single crystal's, in the limit of zero pressure. The minimum conductivity is Cahill's estimate of what vibrations alone would carry in the same solid fully disordered, at high temperature, and isn't the crystal's.", "An elastically stable crystal can still have unstable vibrations."], "structure": {"cell": {"a": 11.533, "b": 7.442, "c": 8.612, "beta": 103.82}, "sites": [["Sr", "4i", 0.0423, 0, 0.2401], ["Sr", "4i", 0.2933, 0, 0.7234], ["P", "4i", 0.3275, 0, 0.3396], ["P", "4i", 0.4154, 0, 0.1338], ["P", "8j", 0.0976, 0.263, 0.5235], ["P", "8j", 0.1513, 0.2476, 0.987]], "relaxed_in": "r²SCAN", "starting_structure": "a calculated one from the Materials Project"}, "values": {"bulk_modulus_GPa": 51.3, "shear_modulus_GPa": 29.6, "young_modulus_GPa": 74.4, "poisson_ratio": 0.26, "elastically_stable": true, "elastic_constants_GPa": {"C11": 95.9, "C12": 20.4, "C13": 26.0, "C22": 112, "C23": 32.5, "C33": 103, "C44": 32.8, "C55": 23.8, "C66": 25.7, "C15": 7.4, "C25": 8.6, "C35": -1.3, "C46": 12.6}, "density_g_per_cm3": 3.34, "hydrostatic_bulk_modulus_GPa": 50.5, "bulk_modulus_bounds_GPa": [50.5, 52.1], "shear_modulus_bounds_GPa": [27.2, 31.9], "universal_anisotropy_index": 0.89, "bulk_over_shear_modulus": 1.73, "young_moduli_along_x_y_z_GPa": [86.0, 97.3, 88.1], "linear_compressibilities_along_x_y_z_per_TPa": [7.9, 6.17, 5.71], "longitudinal_sound_speed_km_per_s": 5.21, "transverse_sound_speed_km_per_s": 2.98, "mean_sound_speed_km_per_s": 3.31, "debye_temperature_K": 349, "minimum_lattice_thermal_conductivity_W_per_m_K": 0.78}, "ground_state": {"method": "r²SCAN", "program": "dft", "energy_above_hull_meV_per_atom": 0, "magnetic_order": "none"}, "notes_on_the_results": {"notes": ["The remaining notes are on the crystal's structure and ground state.", "At its size, the gap in r²SCAN is typically 20 to 40% too narrow, by our tests, and can be under half the real one."]}, "run_times": {"this_property": ["r²SCAN relaxation in a fixed cell for the elastic constants, 9 runs (16 atoms, 144 k-points): from 16 s (4 steps) to 38 s (6 steps) on 16 vCPUs (AMD EPYC), summing to 3.9 min."]}}